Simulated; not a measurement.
{"formula": "ScIrZnGa", "space_group": "F-43m", "property": "orbital make-up of the electronic states", "method": {"name": "r²SCAN, with Löwdin's projections of the states", "program": "our DFT code", "known_error": "In our tests on 61 crystals, our DFT code and VASP agreed within 0.05 eV on a centre and 1 point on a share nine times in ten, but another choice of orbitals often changes a share by 10 to 60% of itself, and typically moves a centre by 0.1 eV, or by 0.3 for an early metal's d and 0.7 for a metal's p."}, "notes": ["Our DFT code projects the states on free atoms' orbitals, made orthogonal by Löwdin's method, and our own script averages over energy, so counts and shares are approximate.", "A shell's centre is the mean energy of the middle 80% of its filled states, over all its element's atoms, and its marks are the means around their 10% and 90% points. Its count includes its share of the bonds, so a formally empty shell has one too.", "In our tests against measurement (in arXiv:1505.05245 and arXiv:2007.11150), r²SCAN put the d states of Zn and Cd 1.6 to 3.2 eV too high.", "Energies are from the Fermi level, and states are counted down to −12 eV, or −17 for Sc 3d, Zn 3d, Ga 4s and Ga 4p. A shell may have gaps between its marks, so its centre is a mean and needn't be a level. Weight in a distant band can pull a mark far out, and the centre too.", "Densities of states are of both spins, and are converged to about 5%, except beside narrow peaks and in dips. Those at the Fermi level are averaged over about 0.1 eV, so beside a steep edge they take in its tail.", "The rest of the states lies in shells that aren't named, such as most elements' outer s, or in no orbital, as between the atoms. Most metals' empty p shells aren't projected on, so their neighbours' counts and shares take in part of that weight.", "The d shell of Sc is wide enough to take in part of the neighbours' states, so its weight in the filled states and at the Fermi level can be too high.", "These states are calculated without spin–orbit coupling, which would split Ir 5d."], "values": {"filled_shells": {"Sc 3d": {"electrons_per_atom": 2.2, "centre_eV": -2.48, "lower_mark_eV": -6.5, "upper_mark_eV": -0.4}, "Ir 5d": {"electrons_per_atom": 8.2, "centre_eV": -2.64, "lower_mark_eV": -4.8, "upper_mark_eV": -1.0}, "Zn 3d": {"electrons_per_atom": 9.9, "centre_eV": -7.46, "lower_mark_eV": -7.7, "upper_mark_eV": -7.0}, "Ga 4s": {"electrons_per_atom": 1.2, "centre_eV": -7.23, "lower_mark_eV": -9.1, "upper_mark_eV": -3.3}, "Ga 4p": {"electrons_per_atom": 2.7, "centre_eV": -3.36, "lower_mark_eV": -6.7, "upper_mark_eV": -0.8}}, "states_at_the_fermi_level_per_eV_per_atom": 0.3, "mean_states_per_eV_per_atom_in_ranges_from_the_fermi_level": {"−1.5 to 0 eV": 0.57, "−0.3 to 0 eV": 0.34, "0 to 0.3 eV": 0.26, "0 to 1.5 eV": 0.28}, "shares_at_the_fermi_level_percent": {"Sc 3d": 37, "Ir 5d": 33, "Ga 4p": 14, "Ga 4s": 2, "Zn 3d": 1, "the rest": 12}, "states_at_the_fermi_level_per_eV_per_atom_of_its_element": {"Sc 3d": 0.45, "Ir 5d": 0.4, "Zn 3d": 0.009, "Ga 4s": 0.027, "Ga 4p": 0.17}}, "structure": {"cell": {"a": 6.222}, "sites": [["Sc", "4a", 0, 0, 0], ["Ir", "4b", 0.5, 0.5, 0.5], ["Zn", "4c", 0.25, 0.25, 0.25], ["Ga", "4d", 0.75, 0.75, 0.75]], "relaxed_in": "r²SCAN", "starting_structure": "a calculated one from the Alexandria database"}, "ground_state": {"method": "r²SCAN", "program": "our DFT code", "energy_above_hull_meV_per_atom": 92, "magnetic_order": "none"}, "notes_on_the_results": {"notes": ["Within 1.5 eV of the Fermi level the density of states, per eV and atom and averaged over about 0.1 eV, is highest (1.56) at the upper end of that range. Within 1.5 eV of the Fermi level it is lowest (0.091) at +1.05 eV."]}, "run_times": {"this_property": ["Our DFT code, r²SCAN single point with density of states (4 atoms, 10×10×10 k-mesh, 18×18×18 k-mesh for the density of states): 19 s on 4 vCPUs (AMD EPYC)."]}}